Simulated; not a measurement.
{"formula": "Rb2Pt(OH)6", "space_group": "R-3", "property": "relaxed structure and formation energy", "method": {"name": "r²SCAN", "program": "dft", "known_error": "On oxides and halides in our tests, it missed measured formation enthalpies by 0.07 eV per atom and volumes by 1% on average. Its competing phases and elements may have used any of our builds. Put on one zero, their energies agreed within 0.13 meV per atom in nine of ten, but about one magnetic run in fifty ended in another state."}, "notes": ["A learned potential took the relaxation's first steps, and DFT finished it. No distortion of lower symmetry was looked for, except any that an order of spins or orbitals brings, so the crystal may be unstable against one.", "The values with spin–orbit coupling rest on a further run, with no atom moved. All the others leave it out.", "The hull is built from a list of measured and predicted phases of these elements, in the same method. Most of those were relaxed by a learned potential and then loosely by DFT, which in a few left the potential's cell as it was.", "In our tests the cohesive energies of 22 transition metals missed by 0.4 eV per atom on average, and a compound carries its elements' errors in proportion.", "The formation energy leaves out zero-point energy, which matters with so much hydrogen.", "The formation energy is relative to bcc Rb, fcc Pt, O₂ molecules and H₂ molecules.", "Our list of phases has no other structure of this formula, so none was compared.", "In our tests on compounds of Rh, Ir, Pd, Pt or Au with oxygen or a halogen, the gap in r²SCAN was typically 30 to 50% narrower than HSE06's, which may itself be too wide."], "structure": {"cell": {"a": 6.64, "c": 12.974}, "sites": [["Rb", "6c", 0, 0, 0.29], ["Pt", "3a", 0, 0, 0], ["O", "18f", 0.0554, 0.4729, 0.7585], ["H", "18f", 0.0292, 0.5825, 0.7978]], "relaxed_in": "r²SCAN", "before_relaxation": {"source": "a guess, made by putting other elements into another crystal's structure, and relaxing or resizing it with learned potentials", "space_group": "R-3", "cell": {"a": 6.701, "c": 12.877}, "sites": [["Rb", "6c", 0, 0, 0.2901], ["Pt", "3a", 0, 0, 0], ["O", "18f", 0.0559, 0.4777, 0.759], ["H", "18f", 0.0258, 0.5857, 0.7967]]}}, "values": {"formation_energy_eV_per_atom": -1.198, "energy_above_hull_meV_per_atom": 0, "cohesive_energy_eV_per_atom": 3.75, "band_gap_eV": 2.81, "gap_is_direct": true, "least_direct_gap_eV": 2.81, "density_g_per_cm3": 4.71, "volume_Å3_per_atom": 11.01, "magnetic_order": "none", "formation_energy_with_spin_orbit_eV_per_atom": -1.204, "band_gap_with_spin_orbit_eV": 2.76, "least_direct_gap_with_spin_orbit_eV": 2.76, "dimensions_of_bonding": 3, "is_polar": false, "nearest_neighbours_Å": {"O–H": 0.97, "Pt–O": 2.03, "Rb–O": 2.86}, "neighbours": {"Rb": "9 O (3 at 2.86, 3 at 3.04 and 3 at 3.05 Å) [3 more O at 3.75 Å]", "Pt": "6 O at 2.03 Å [PtO₆ octahedron]", "O": "1 H at 0.97 Å, 1 Pt at 2.03 Å and 3 Rb (1 at 2.86, 1 at 3.04 and 1 at 3.05 Å)", "H": "1 O at 0.97 Å, facing 1 O at 2.04 Å (O–H···O 162°)"}, "shortest_distances_of_other_pairs_Å": {"Rb–Pt": 3.76, "Rb–Rb": 3.99}, "lowest_mixture_of_other_formulas": [{"formula": "RbOH·2H2O", "space_group": "P4mm", "share_of_atoms": 0.6, "formation_energy_eV_per_atom": -1.221, "structure_is_from": "our own calculations"}, {"formula": "Rb2Pt3O7", "space_group": "P-1", "share_of_atoms": 0.267, "formation_energy_eV_per_atom": -0.962, "structure_is_by_analogy": true}, {"formula": "RbOH·H2O", "space_group": "Cmc2_1", "share_of_atoms": 0.133, "formation_energy_eV_per_atom": -1.292, "structure_is_from": "the Materials Project"}], "energy_above_that_mixture_meV_per_atom": -36}, "notes_on_the_results": {"notes": ["The relaxed crystal is itself among the listed phases, one built by analogy with a form of K₂PtO₆H₆.", "No moments survive from a start with parallel spins.", "The band gap is direct, at the zone-boundary point k = (0, 0.5, 1). The valence bands are as high at the zone-boundary point k = (0.5, 0, 0.5), to within 0.01 eV. Here k is in the reciprocal axes of the conventional cell."]}, "run_times": {"relaxation_and_ground_state": ["The learned potential PET-MAD, first guess at the structure, which DFT may not use (15 atoms): 12 s on 4 vCPUs (AMD EPYC).", "r²SCAN single point, 2 runs (15 atoms): 6 s (50 k-points) and 9 s (4×4×4 k-mesh, spin-polarised) on 4 vCPUs (AMD EPYC).", "r²SCAN single point (15 atoms, 7×7×7 k-mesh): 6 s on 16 vCPUs (Intel Xeon).", "r²SCAN relaxation (15 atoms, 4×4×4 k-mesh, 8 steps): 11 s on 4 vCPUs (AMD EPYC).", "r²SCAN single point with band energies (15 atoms, 4×4×4 k-mesh, bands at 82 k-points): 6 s on 16 vCPUs (AMD EPYC).", "r²SCAN single point with band energies (15 atoms, 4×4×4 k-mesh, bands at 61 k-points): 14 s on 4 vCPUs (AMD EPYC).", "r²SCAN+SOC single point with band energies (15 atoms, 50 k-points, bands at 9 k-points): 5 s on 16 vCPUs (AMD EPYC).", "Together these used 8.0 vCPU-minutes."]}}